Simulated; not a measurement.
{"formula": "BaTi3(BO3)4", "space_group": "C2", "property": "refractive index and optical absorption", "method": {"name": "r²SCAN+U by independent particles, moved to HSE06's gap, without excitons, local fields, phonons or spin–orbit coupling", "program": "dft", "known_error": "We have no test on magnets, and in our tests on 54 other crystals with direct gaps over 1.2 eV, it missed the refractive index measured below the gap by 3% on average."}, "notes": ["HSE06 can hold up moments and open a false gap in a compound that is really a metal, as many with one d electron or a mixed valence are.", "The onsets share the error of HSE06's gap. In our tests on seven magnetic oxides of Ti or V, HSE06's gap was 0.9 to 2.2 eV wider than the measured one.", "The remaining notes are on the crystal's structure and ground state.", "r²SCAN+U can choose the wrong magnetic order, or give one to a crystal that really has none.", "A U can give moments to a compound with one d electron that really has none, as it does the metal SrVO₃, and VO₂, whose ions really pair.", "With a U, an order of the d orbitals can distort a crystal far more than it really does."], "caution": "Some of these results are doubtful; see the notes after them.", "structure": {"cell": {"a": 7.783, "b": 9.63, "c": 6.251, "beta": 112.01}, "sites": [["Ba", "2a", 0, 0, 0], ["Ti", "2a", 0, 0.4415, 0], ["Ti", "4c", 0.2253, 0.7708, 0.5589], ["B", "2b", 0, 0.0514, 0.5], ["B", "2b", 0, 0.4935, 0.5], ["B", "4c", 0.2194, 0.7168, 0.0628], ["O", "2b", 0, 0.6349, 0.5], ["O", "2b", 0, 0.9065, 0.5], ["O", "4c", 0.0603, 0.4209, 0.346], ["O", "4c", 0.104, 0.1196, 0.4014], ["O", "4c", 0.1806, 0.5758, 0.0287], ["O", "4c", 0.1835, 0.7886, 0.224], ["O", "4c", 0.1988, 0.2825, 0.0749]], "relaxed_in": "r²SCAN+U (U = 1.4 eV on Ti)", "starting_structure": "a calculated one from the Alexandria database"}, "values": {"refractive_index_at_long_wavelengths": 2.01, "electronic_permittivity": 4.04, "refractive_index_at_589_nm": 1.81, "refractive_index_at_589_nm_by_polarisation": {"at 44° from c": 1.62, "along b": 1.84, "at 22° from a": 1.95}, "birefringence_at_long_wavelengths": 0.11, "birefringence_at_589_nm": 0.335, "abbe_number": null, "onset_of_direct_absorption_at_1_per_μm_eV": 1.54, "onset_above_band_gap_eV": 0.0, "onset_of_direct_absorption_at_10_per_μm_eV": 1.57, "direct_absorption_at_589_nm_per_μm": 0, "efficiency_of_an_ideal_solar_cell_0.5_μm_thick_by_direct_absorption_percent": 13.2}, "ground_state": {"method": "r²SCAN+U", "program": "dft", "energy_above_hull_meV_per_atom": 38, "magnetic_order": "antiferromagnetic", "kind_of_order_is_decided_in_this_method": false}, "notes_on_the_results": {"notes": ["Every transition is moved up by 0.79 eV, which makes the least direct gap 1.54 eV, as in HSE06. That is also its band gap.", "The transition across r²SCAN+U's least direct gap is weak: its Kane energy 2|p|²/m is 0.03 eV, as a mean over polarisations. That is summed over the 2 transitions within about 0.03 eV of the lowest. No transition at that point up to 3.0 eV higher has a mean Kane energy of 1 eV. But absorption is strong just above that gap, so the transition across the least direct gap doesn't describe the edge.", "The polarisations' onsets lie close together: their spread, from where one reaches 1 per μm to where all do, is 0.02 eV.", "Up to 9 eV, the mean ε₂, smoothed by 0.1 eV, has peaks of 2.8 at 1.7 eV, 3.1 at 7.8 eV and 3.1 at 8.8 eV.", "The mean index rises by 0.4344 from 656 to 486 nm, for an Abbe number of 1.9, which doesn't count, since the crystal absorbs at or near those wavelengths.", "Sunlight (AM1.5G) offers 27.8 mA/cm² above the band gap of 1.54 eV, of which a film 500 nm thick on a mirror, with no reflection at its front, absorbs 11.8. With only the radiative loss of a perfect absorber with that gap, a film's efficiency would be 13.2%. That is as uncertain as the absorption near the edge.", "The shift exceeds the gap that it corrects, so the strength of the absorption near the edge is uncertain. Where that absorption is strong, the index is uncertain too, even at long wavelengths. In a magnet one shift for all transitions is crude, and those within an ion's own shell, which colour many such crystals, are missing.", "The remaining notes are on the crystal's structure and ground state.", "The crystal's relaxation began in space group R32 with 20 atoms in the primitive cell, and didn't keep that symmetry.", "Against the structure on which the magnetic orders were first compared, the lowest one's relaxation strains the crystal by up to 1.3% and shifts atoms by up to 0.09 Å."]}, "run_times": {"this_property": ["HSE06 single point with band energies (40 atoms, 18 k-points, bands at 5 k-points, spin-polarised): 2.6 min on 16 vCPUs (AMD EPYC).", "r²SCAN+U single point with independent-particle optics (40 atoms, 256 k-points, 272 bands, k·p interpolation between the k-points, spin-polarised): 9.1 min on 16 vCPUs (AMD EPYC).", "r²SCAN+U single point with independent-particle optics (40 atoms, 256 k-points, 1 k-point for the optics, 89 empty bands, spin-polarised): 9.6 min on 16 vCPUs (AMD EPYC).", "Together these used 5.7 vCPU-hours."]}}